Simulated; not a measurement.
{"formula": "Pt3Cu5", "space_group": "Cmmm", "property": "orbital make-up of the electronic states", "method": {"name": "r²SCAN, with Löwdin's projections of the states", "program": "our DFT code", "known_error": "In our tests on 61 crystals, our DFT code and VASP agreed within 0.05 eV on a centre and 1 point on a share nine times in ten, but another choice of orbitals often changes a share by 10 to 60% of itself, and typically moves a centre by 0.1 eV, or by 0.3 for an early metal's d and 0.7 for a metal's p."}, "notes": ["Our DFT code projects the states on free atoms' orbitals, made orthogonal by Löwdin's method, and our own script averages over energy, so counts and shares are approximate.", "A shell's centre is the mean energy of the middle 80% of its filled states, over all its element's atoms, and its marks are the means around their 10% and 90% points. Its count includes its share of the bonds, so a formally empty shell has one too.", "Energies are from the Fermi level, and states are counted down to −12 eV. A shell may have gaps between its marks, so its centre is a mean and needn't be a level. Weight in a distant band can pull a mark far out, and the centre too.", "Densities of states are of both spins, and are converged to about 5%, except beside narrow peaks and in dips. Those at the Fermi level are averaged over about 0.1 eV, so beside a steep edge they take in its tail.", "The rest of the states lies in shells that aren't named, such as most elements' outer s, or in no orbital, as between the atoms. Most metals' empty p shells aren't projected on, so their neighbours' counts and shares take in part of that weight.", "These states are calculated without spin–orbit coupling, which would split Pt 5d."], "structure": {"cell": {"a": 7.248, "b": 7.577, "c": 3.795}, "sites": [["Pt", "2a", 0, 0, 0], ["Pt", "4j", 0, 0.2601, 0.5], ["Cu", "2b", 0.5, 0, 0], ["Cu", "4e", 0.25, 0.25, 0], ["Cu", "4h", 0.2494, 0, 0.5]], "relaxed_in": "r²SCAN", "starting_structure": "a calculated one from the Alexandria database"}, "values": {"filled_shells": {"Pt 5d": {"electrons_per_atom": 9.2, "centre_eV": -3.12, "lower_mark_eV": -5.5, "upper_mark_eV": -0.6}, "Cu 3d": {"electrons_per_atom": 9.7, "centre_eV": -2.45, "lower_mark_eV": -4.3, "upper_mark_eV": -1.0}}, "states_at_the_fermi_level_per_eV_per_atom": 0.45, "mean_states_per_eV_per_atom_in_ranges_from_the_fermi_level": {"−1.5 to 0 eV": 1.56, "−0.3 to 0 eV": 0.65, "0 to 0.3 eV": 0.39, "0 to 1.5 eV": 0.27}, "shares_at_the_fermi_level_percent": {"Pt 5d": 42, "Cu 3d": 28, "the rest": 30}, "states_at_the_fermi_level_per_eV_per_atom_of_its_element": {"Pt 5d": 0.5, "Cu 3d": 0.2}}, "ground_state": {"method": "r²SCAN", "program": "our DFT code", "energy_above_hull_meV_per_atom": 18, "magnetic_order": "none"}, "notes_on_the_results": {"notes": ["Within 1.5 eV of the Fermi level the density of states, per eV and atom and averaged over about 0.1 eV, is highest (2.55) at −1.40 eV. Within 1.5 eV of the Fermi level it is lowest (0.18) at +1.05 eV."]}, "run_times": {"this_property": ["Our DFT code, r²SCAN single point with density of states (8 atoms, 441 k-points, 2,873-point k-mesh for the density of states): 19 s on 16 vCPUs (AMD EPYC)."]}}